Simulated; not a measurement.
{"formula": "LiSrSb", "space_group": "Pnma", "property": "surface energy and band edges", "of": {"face": "(1 0 0)", "termination": "half a plane of Sr, with Li at 1.25 Å, Sb at 1.77 Å, Sb at 2.19 Å, Li at 2.71 Å, 2 Sr at 3.99 Å and Li at 5.26 Å beneath it as cut"}, "method": {"name": "r²SCAN+rVV10 on a slab, with HSE06 for the band edges that are marked so", "program": "dft", "known_error": "In our tests on ten faces, ionisation energies were on average 0.4 eV off in HSE06 and 0.8 in r²SCAN, and up to 1.1 and 1.7 too low (MgO), and seven faces' affinities 0.3 and 0.4 eV off on average, and up to 0.9 and 1.2; the surface energy is untested."}, "notes": ["The band edges are the crystal's own, and leave out the face's states in the gap.", "The cut leaves half of one plane on each side, and a face that ends in a whole plane can have very different values.", "The slab is bare and stoichiometric. A learned potential (PET-OMat) chose its cut and starting positions, from which r²SCAN+rVV10 relaxed it, with its middle held. A reconstruction may have been missed.", "The remaining notes are on the crystal's structure and ground state.", "Without spin–orbit coupling, a narrow gap in r²SCAN+rVV10 of a compound of Sb, Te, Hg or Tl can be too wide as well as too narrow.", "With spin–orbit coupling a gap in r²SCAN+rVV10 is usually too narrow, so it needn't be nearer the real one than the gap without."], "caution": "Some of these results are doubtful; see the notes after them.", "structure": {"cell": {"a": 8.026, "b": 4.814, "c": 8.43}, "sites": [["Li", "4c", 0.1588, 0.25, 0.0757], ["Sr", "4c", 0.0033, 0.25, 0.7079], ["Sb", "4c", 0.2767, 0.25, 0.4067]], "relaxed_in": "r²SCAN+rVV10", "starting_structure": "a measured one from the Crystallography Open Database", "slab": {"atoms": 36, "thickness_A": 24.1, "surface_cell": {"a": 4.81, "b": 8.43, "gamma": 90.0}}}, "values": {"surface_energy_J_per_m2": 0.83, "ionisation_energy_eV": 1.76, "electron_affinity_eV": 0.76, "ionisation_energy_hse06_eV": 1.78, "electron_affinity_hse06_eV": 0.6, "gap_at_face_eV": 0.47, "empty_surface_states_below_conduction_bottom_eV": 0.53, "tensile_surface_stress_averaged_over_directions_N_per_m": 0.1, "outer_atoms_move_out_from_slab_middle_A": {"Sr": -0.3}}, "ground_state": {"method": "r²SCAN+rVV10", "program": "dft", "energy_above_hull_meV_per_atom": 0, "magnetic_order": "none"}, "notes_on_the_results": {"notes": ["The ionisation energy lies outside the usual range, so it may be wrong.", "The lowest of the face's empty states lies only 1.29 eV under the vacuum level, and so may reach well outside the face.", "The cut breaks 14.8 Sr–Sb (3.43 to 3.72 Å) and 4.9 Li–Sb (3.07 Å) bonds per nm², besides 14.8 Li–Sr (3.29 to 3.66 Å) contacts, for the two new faces together.", "The values leave out spin–orbit coupling, which takes the crystal's gap from 1.00 to 0.84 eV, and can move both band edges."]}, "run_times": {"this_property": ["The learned potential PET-OMat, first guess at the structure, which DFT may not use (12 atoms): 12 s on 4 vCPUs (AMD EPYC).", "The learned potential PET-OMat, screening and relaxations of candidate slabs, 4 runs (at most 128 atoms): from 33 s (1 face) to 3.4 min (13 faces) on 16 vCPUs, summing to 5.5 min.", "r²SCAN+rVV10 relaxation in a fixed cell, 8 runs (cell with vacuum): from 8 s (24 atoms, 8 k-points, 5 steps) to 75 s (36 atoms, 15 k-points, 5 steps) on 16 vCPUs, summing to 4.5 min.", "r²SCAN+rVV10 single point, 8 runs (cell with vacuum): from 6 s (24 atoms, 10 k-points) to 60 s (36 atoms, 24 k-points) on 16 vCPUs, summing to 3.5 min.", "r²SCAN+rVV10 single point, 8 runs: from 12 s (12 atoms, 50 k-points) to 40 s (24 atoms, 8 k-points, cell with vacuum) on 4 vCPUs (Intel Xeon), summing to 3.4 min.", "r²SCAN+rVV10 single point with band energies, 4 runs (36 atoms, cell with vacuum): from 23 s (18 k-points, bands at 18 k-points) to 55 s (10 k-points, bands at 18 k-points) on 16 vCPUs, summing to 2.4 min.", "r²SCAN+rVV10 single point with band energies, 2 runs (12 atoms, bands at 1 k-point): 7 s (45 k-points) and 9 s (54 k-points) on 4 vCPUs (Intel Xeon).", "HSE06 single point with band energies (12 atoms, 54 k-points, bands at 2 k-points): 11 s on 16 vCPUs (AMD EPYC).", "HSE06 single point, 4 runs (24 atoms, cell with vacuum): from 23 s (6 k-points) to 34 s (8 k-points) on 16 vCPUs (AMD EPYC), summing to 1.9 min.", "Together these used 5.0 vCPU-hours.", "These runs were for 4 cuts of its faces together."]}}